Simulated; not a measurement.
{"formula": "AuScO2", "space_group": "R-3m", "property": "Mössbauer parameters", "of": {"nucleus": "197Au"}, "method": {"name": "r²SCAN", "program": "dft", "known_error": "Those of linear gold(I) were 11 to 38% too small, and those of square-planar gold(III) up to 1.9 mm/s off, most of all where the measured one is near zero."}, "notes": ["Spin–orbit coupling is left out, which can move the gradients at and beside Au. In our tests it moved some heavy elements' by next to nothing, and Bi's in Bi₂Se₃ by over half.", "The remaining notes are on the crystal's structure and ground state.", "In our tests on compounds of Rh, Ir, Pd, Pt or Au with oxygen or a halogen, the gap in r²SCAN was typically 30 to 50% narrower than HSE06's, which may itself be too wide.", "With spin–orbit coupling a gap in r²SCAN is usually too narrow, so it needn't be nearer the real one than the gap without."], "structure": {"cell": {"a": 3.236, "c": 18.255}, "sites": [["Au", "3a", 0, 0, 0], ["Sc", "3b", 0, 0, 0.5], ["O", "6c", 0, 0, 0.112]], "relaxed_in": "r²SCAN", "starting_structure": "a calculated one from the Open Quantum Materials Database"}, "values": {"sites": {"Au": {"isomer_shift_mm_per_s": null, "quadrupole_splitting_mm_per_s": -2.97, "Vzz_1e21_V_per_m2": -28.0, "asymmetry": 0, "Vzz_axis": "along c (towards a neighbouring O)"}}}, "ground_state": {"method": "r²SCAN", "program": "dft", "energy_above_hull_meV_per_atom": 18, "magnetic_order": "none"}, "notes_on_the_results": {"notes": ["The parameters are for atoms at rest. Velocities are for the γ ray of 77.3 keV. The splitting has the sign of eQVzz, for the ground level's tabulated quadrupole moment Q of +547 mb (Stone, IAEA, INDC(NDS)-0833, 2021).", "At Au the isomer shift comes out as +0.02 mm/s.", "By Löwdin's projections in the DFT code, Au's d orbitals hold 9.57 electrons, and dxy + dx²−y² − (dxz + dyz)/2 − dz² is +0.36, with z along the axis of Vzz. These counts move charge from anions to cations, so they compare only between sites with like neighbours, and to about 0.03 electron. A positive imbalance makes Vzz more positive, but uneven p orbitals, which aren't counted, often outweigh it.", "The isomer shift is against a source in Pt, from the density at the nucleus by a straight line that is fitted to the measured shifts of 12 sites. It misses those by nearly a fifth of their range, so the shift isn't given as a value."]}, "run_times": {"this_property": ["r²SCAN single point with electric field gradients (4 atoms, 722 k-points): 9 s on 4 vCPUs (Intel Xeon).", "r²SCAN single point (4 atoms, 722 k-points): 5 s on 4 vCPUs (AMD EPYC).", "Together these used 56 vCPU-seconds."]}}